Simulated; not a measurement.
{"formula": "Ti3Mn2Cu", "space_group": "P4/mmm", "property": "electric field gradients and quadrupole couplings", "method": {"name": "r²SCAN", "program": "dft", "known_error": "In our tests on 74 crystals, none a known magnet or with a U, 83 quadrupole couplings lay typically 10% from the measured ones, but small ones can be far off, and in four salts with nearly degenerate d orbitals Fe's Mössbauer splittings were mostly 1.6 to 3 times too large."}, "notes": ["The gradients are for atoms at rest. Vzz is the tensor's principal value of largest size. A coupling is the size of eQVzz/h, for the isotope's tabulated quadrupole moment Q (Stone, IAEA, INDC(NDS)-0833, 2021). A site's number counts its element's sites in the structure's order.", "The gradients are those of the magnetic state, whose order, uneven filling of the orbitals or slight distortion can give a site a gradient or an asymmetry that the structure's symmetry forbids. Where it makes a site's atoms differ, the largest is given. An NQR line leaves out the hyperfine field of that order, which would split it.", "The remaining notes are on the crystal's structure and ground state.", "r²SCAN can give a metal moments that are too large, or that the real one lacks, and can choose the wrong order."], "caution": "Some of these results are doubtful; see the notes after them.", "values": {"sites": {"Ti1": {"Vzz_1e21_V_per_m2": 0.47, "asymmetry": 0.0, "isotope": "49Ti", "quadrupole_coupling_size_MHz": 2.8, "highest_NQR_line_MHz": 0.6}, "Ti2": {"Vzz_1e21_V_per_m2": 0.02}, "Mn": {"Vzz_1e21_V_per_m2": -0.14, "asymmetry": 0.0, "isotope": "55Mn", "quadrupole_coupling_size_MHz": 1.09, "highest_NQR_line_MHz": 0.326}, "Cu": {"Vzz_1e21_V_per_m2": -0.92, "asymmetry": 0.0, "Vzz_axis": "along c", "isotope": "63Cu", "quadrupole_coupling_size_MHz": 4.92, "highest_NQR_line_MHz": 2.46}}}, "structure": {"cell": {"a": 3.037, "c": 9.39}, "sites": [["Ti", "1a", 0, 0, 0], ["Ti", "2g", 0, 0, 0.3312], ["Mn", "2h", 0.5, 0.5, 0.1648], ["Cu", "1d", 0.5, 0.5, 0.5]], "relaxed_in": "r²SCAN", "starting_structure": "a calculated one from the Open Quantum Materials Database"}, "ground_state": {"method": "r²SCAN", "program": "dft", "energy_above_hull_meV_per_atom": 21, "magnetic_order": "ferrimagnetic"}, "notes_on_the_results": {"notes": ["By Löwdin's projections, Cu's d orbitals hold 9.65 electrons, and dxy + dx²−y² − (dxz + dyz)/2 − dz² is 0.00, with z along the axis of Vzz. These counts move charge from anions to cations, so they compare only between sites with like neighbours, and to about 0.03 electron. A positive imbalance makes Vzz more positive, but uneven p orbitals, which aren't counted, often outweigh it.", "At Ti1, Ti2 and Mn, a coarser mesh of k-points may change the gradient by up to a quarter, or by 0.04 × 10²¹ V/m² where it is small.", "At Ti2 the asymmetry comes out as 0.00, and 49Ti's coupling and highest NQR line as 0.129 and 0.028 MHz. Only Vzz is given as a value, and it shows only that the gradient is near zero, since in a metal so small a one may be mostly the k-mesh's noise."]}, "run_times": {"this_property": ["r²SCAN single point with electric field gradients, 2 runs (6 atoms, spin-polarised): 39 s (2,250 k-points) and 54 s (4,332 k-points) on 16 vCPUs (AMD EPYC).", "r²SCAN single point (6 atoms, 1,014 k-points, spin-polarised): 50 s on 4 vCPUs (AMD EPYC).", "Together these used 28 vCPU-minutes."]}}